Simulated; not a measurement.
{"formula": "LuBiO4", "space_group": "C2/c", "property": "large polarons", "method": {"name": "r²SCAN, by Fröhlich's model and Feynman's solution of it, from the band masses, the Born charges and the vibrations at Γ", "program": "dft", "known_error": "In our tests on six simple semiconductors and halides, the electrons' coupling lay within 20% of the value that follows from measurements in five (listed by Devreese, arXiv:cond-mat/0004497) and was half of it in CuCl (whose measured phonon we took from memory), and holes, edges of d or f bands and compounds of Pb, Bi or Po weren't tested."}, "notes": ["Spin–orbit coupling is left out. Where an edge is made of the levels of Bi, other than s levels, it can change that carrier's mass severalfold, and the other values change with the mass.", "Masses are in electron masses, at the polar phonons' energy from each band edge, and α is the Fröhlich coupling. The model leaves out short-range forces, which can trap a carrier whatever its α.", "Here k is in the reciprocal vectors of the cell that is given."], "caution": "Some of these results are doubtful; see the notes after them.", "values": {"electron_frohlich_coupling": 1.15, "electron_polaron_binding_meV": 58, "electron_polaron_mass_m_e": 0.37, "hole_frohlich_coupling": 3.81, "hole_polaron_binding_meV": 201, "hole_polaron_mass_m_e": 8.1, "mean_longitudinal_polar_phonon_meV": 50}, "structure": {"cell": {"a": 7.169, "b": 10.979, "c": 5.201, "beta": 131.8}, "sites": [["Lu", "4e", 0, 0.134, 0.25], ["Bi", "4e", 0, 0.6065, 0.25], ["O", "8f", 0.1824, 0.2807, 0.672], ["O", "8f", 0.248, 0.0279, 0.761]], "relaxed_in": "r²SCAN", "starting_structure": "a calculated one from the Open Quantum Materials Database"}, "ground_state": {"method": "r²SCAN", "program": "dft", "energy_above_hull_meV_per_atom": 0, "magnetic_order": "none"}, "notes_on_the_results": {"notes": ["ε∞ is 5.92 and ε₀ is 21.9, and 1/ε∞ − 1/ε₀, as a mean over directions, is 0.123. The longitudinal polar modes that screen most lie between 26 and 78 meV. One mean stands for them only roughly.", "Electrons, at Γ: the conductivity mass is 0.30, and α uses ⟨√m⟩² = 0.30. Summed over the polar modes, α is 1.15, and with a mean phonon of 50 meV the length √(ħ/2mω) is 15.9 Å. The polaron is bound by 58.2 meV, and its mass is 0.37.", "Holes, at the zone-boundary point k = (0, 1, 0): the conductivity mass is 3.1, and α uses ⟨√m⟩² = 3.3. Summed over the polar modes, α is 3.81, and with a mean phonon of 50 meV the length √(ħ/2mω) is 4.8 Å. The polaron is bound by 201 meV, and its mass is 8.1. By direction and band, the masses run from about 2.3 to 8.1 or more, so one mass stands for them only roughly. So heavy a carrier, with so short a length, may really be a small polaron, which this model doesn't describe.", "With so narrow a calculated gap, ε∞ and a light band's mass can be far off, and the polarons' values with them.", "The remaining notes are on the crystal's structure and ground state.", "At its size, the gap in r²SCAN is typically 20 to 40% too narrow, by our tests, and can be under half the real one."]}, "run_times": {"this_property": ["r²SCAN DFPT Γ-point phonons, permittivity and Born charges with their ground state (12 atoms, 144 k-points, further k-points of its own for the field's response): 2.1 min on 16 vCPUs (AMD EPYC).", "r²SCAN single point with band energies, 2 runs (12 atoms, 144 k-points, bands at 105 k-points): 8 to 9 s each on 16 vCPUs (AMD EPYC).", "r²SCAN single point with band energies (12 atoms, 144 k-points, bands at 10 k-points): 14 s on 4 vCPUs (AMD EPYC).", "Together these used 39 vCPU-minutes."]}}